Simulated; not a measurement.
{"title": "A matched pair for the selective deposition of Ru: Ru(tmm)(CO)₃, with Si(nPr)(OMe)₃ as the inhibitor, on oxidised W and on SiO₂", "precursor": "Ru(tmm)(CO)₃ [tricarbonyl(trimethylenemethane)ruthenium]", "inhibitor": "Si(nPr)(OMe)₃ [trimethoxy(propyl)silane]", "co-reactant": "H₂ [hydrogen]", "series": ["Selective deposition: Ru(tmm)(CO)₃ [tricarbonyl(trimethylenemethane)ruthenium], after Si(nPr)(OMe)₃ [trimethoxy(propyl)silane], on two surfaces. The first is each member in turn, and the second is amorphous SiO₂ with 4.1 OH per nm²", "Selective deposition: Ru(tmm)(CO)₃ [tricarbonyl(trimethylenemethane)ruthenium], after each inhibitor, on two surfaces. The first is amorphous WO₃ with 4.1 OH per nm² (a model of tungsten's native oxide), and the second is amorphous SiO₂ with 4.1 OH per nm²"], "method": "Plane-wave PAW DFT, on periodic slabs. Learned potentials quenched any glass and proposed the poses and paths, and r²SCAN+rVV10 refined the lowest, so it gives the structures, bond lengths and charges. The other functionals' energies are single points on those structures, with hybrids only where the slab has a gap. A lower pose or path may exist, and only a few sorts of first reaction were searched. On a layer those were up to three sorts at what is left of the surface, and one attack on the inhibitor.", "known_errors": "Such calculations failed our test of whether they predict a measured selectivity. A kinetic rule, which we fixed beforehand, turned their energies into a call of growth on one surface, on the other, or with no selectivity. It was right for 22 of 50 published cases (44%), where always saying “no selectivity” is right for 25. Of the 25 selective cases it got 6 and had 3 backwards, and it called 9 of the other 25 selective. Where all the functionals agreed it was right for 19 of 38. On 24 further cases it got 11, as does that same guess. This tests the slabs, the energies and that rule together, and says nothing of any one energy's accuracy. The simpler comparisons of rates that are given here weren't tested themselves, and neither they nor the methods' agreement should be read as a forecast of whether or where a film grows. Each surface is one small, ideal patch, which is taken to stay as it is. A rate is that of the most reactive site that was found, however scarce, so a face with few such sites can seem as reactive as one with many. Steps, grain boundaries, dirt, later reactions, the precursor's decomposition in the gas and the growth of nuclei are left out, so a ratio of first steps' rates isn't a film's selectivity. This method's transition states missed our check against measurements: r²SCAN+rVV10 put 18 of 19, mostly of small molecules on silicon and metals, lower against the gas than experiments do, and was off by 0.38 eV on average (76% of their mean size, or 3.7 decades in a rate at 250 °C), and rev-vdW-DF2 by 0.30 eV (59%). A second check judged r²SCAN+rVV10's mean errors by pass marks that we fixed beforehand. Its measurements are mostly of small molecules, and its desorptions mostly of weakly bound ones, near 200 K. The 55 free-energy barriers to desorption from metals were 22% off, mostly too high, which passes, but is no better than guessing one value for all (rev-vdW-DF2 was 30% off, mostly too low, and misses). Without Au and Ag r²SCAN+rVV10's error is 32%, which would miss. The 31 on bare oxides and graphite were 18% off, which passes (rev-vdW-DF2 was 29% off, and misses). The 20 prefactors of desorption were 1.5 decades off, mostly too high, which only just passes, but is no better than guessing one value for all. The 16 free-energy barriers to a first reaction on metals were 26% off, mostly too low, which misses (rev-vdW-DF2 was 26% off, mostly too low, and misses). The 14 free-energy barriers to a layer's decomposition on metals were 51% off, mostly too high, which misses, and is no better than guessing one value for all (rev-vdW-DF2 was 50% off, and misses). The worst was four times too high, in a perfect layer that left its fragments no free site, and 3 more layers gave no value. The 10 chances that a precursor reacts at a collision were 4.2 decades off, too high in 8, which misses, and is no better than guessing one value for all (rev-vdW-DF2 was 4.0 decades off, too high in 8, and misses). About half of those references are our estimates from the dose that saturates a face, whereas the calculation is for its best site. The 12 chances that H₂ or CH₄ reacts at a collision with a metal were 1.6 decades off, too high in 12, which passes (rev-vdW-DF2 was 1.0 decades off, too high in 10, and passes). The 43 full layers' densities were 27% off, which misses. On metals the outcome was right for 42 of 43 molecules that react on heating, and 18 of 27 that leave whole, which misses. Another 5 of its slowest cases hadn't ended. No rate was checked for a precursor of Mo, Ru or Hf, on a native oxide, or for any precursor on a layer. The SiO₂ slab isn't in its lowest form. The values here count from the slab as it was prepared, unless they say otherwise.", "definitions": "Energies are electronic ones, in eV, with no zero-point term. A binding energy, a top and a reaction energy count from the surface and the molecule apart, and are negative where they lie lower. A reaction's top is its highest saddle, or what stands in for one, and its products may lie higher still. Its barrier is that top above the whole molecule's bound state, as it's given. No barrier was searched between that state and the gas or a path's start, so the desorption barrier is taken as the binding's size. A reaction's values are those of the site where its path was followed, and its product may lie lower at another. A table of the fastest reaction's rates takes each method's own fastest at each temperature. But on a layer each reaction's way in from the gas was followed too, and gives the top where it's the harder step. A layer's loss counts from the intact layer, with any co-reactant apart. It's that of one of the better-held molecules, so a weaker one may go sooner, and the last ones later. A method that has no value for it is given r²SCAN+rVV10's in the fates. Those and the uptakes are a freshly dosed layer's, before any co-reactant. A star marks what is bound to the surface, and ·H a molecule or ligand that has taken up a hydrogen.", "rates": {"about": "Rates are by transition-state theory, from each named method's energies on r²SCAN+rVV10's structures, with a value for each temperature. The spread is the range of the methods' logarithms. rev-vdW-DF2 and optB88-vdW are close kin, so their agreement shows little. Gases are ideal, with their translation, rigid rotation, symmetry number and spin. Calculated vibrations are r²SCAN+rVV10's harmonic ones, of the whole molecule and of the surface's light atoms that it engages. A small imaginary one counts as real, and any under 50 cm⁻¹ is raised to that. Estimated vibrations come from a rule of ours, which turns a gas's rigid motions into soft vibrations and is fitted to calculated ones, so their prefactors are only typical ones. On 919 calculated states, most of them outside that fit, it misses the free energy's thermal part by 12% on average (about 13-fold in a rate at 280 °C), and by far more with bulky ligands, so it's shifted to match a like calculated state where there is one. For a bulky precursor that is bonded or reacting on an insulator's layer, that shift instead comes from fits of ours to how tightly its structure is held, made on about 4,000 calculated states. With each face left out in turn, they miss those states' thermal part by 5% on average (about threefold in a rate at 250 °C). They're less sure in the most crowded states, and at a top that is no saddle. Every site is taken to cover 0.2 nm², to match the calculated one, to ignore its neighbours and to trap each molecule that strikes it while it's empty. Desorption follows from that by detailed balance. “At once” marks a constant over kT/h, about 10¹³ s⁻¹, where this theory fails and no spread is given. A reaction's rate is how fast an unreacted site is converted for good, if that were its only reaction. A product can fall back until its by-product leaves, or until a further step uses it up, which is assumed to take a second. Only the time that a site spends unreacted is counted, so a rate can exceed that step's. A layer's group that leaves as a molecule counts as lost only once it's in the gas. The rate includes the wait for a molecule, so it can't exceed the collisions, and methods that all reach that limit may still differ on the barrier. Tunnelling, other conformers and a weakly bound molecule's free gliding are left out, so the spread isn't the whole error. These are single steps on an ideal face, and not rates of growth.", "celsius": [150, 250, 350], "pressures_Pa": {"precursor": 10, "inhibitor": 100, "co-reactant": 100}}, "surfaces": {"oxidised W": {"is": "amorphous WO₃ with 4.1 OH per nm² (a model of tungsten's native oxide)", "note": "This is one patch of 1.5 nm² of one glass, whose sites differ from each other and from other patches'. All of its W is W(VI), where a real native oxide has lower oxides and the metal beneath it, which can take or give electrons.", "slab's_band_edges_from_the_vacuum_eV": {"r²SCAN+rVV10": {"highest_filled": -8.19, "lowest_empty": -5.36}, "HSE06-D3(BJ)": {"highest_filled": -8.97, "lowest_empty": -5.14}}}, "SiO₂": {"is": "amorphous SiO₂ with 4.1 OH per nm²", "note": "This is one patch of 1.5 nm² of one glass, whose sites differ from each other and from other patches'. It has strained small rings, and hollows about 5 Å deep.", "its_form_here": "These are the values of another form of the surface, 0.02 eV below the prepared one in r²SCAN+rVV10, to which it relaxed once a molecule was taken off.", "slab's_band_edges_from_the_vacuum_eV": {"r²SCAN+rVV10": {"highest_filled": -7.92, "lowest_empty": -1.73}, "HSE06-D3(BJ)": {"highest_filled": -8.86, "lowest_empty": -1.55}}}}, "precursor_on_the_clean_surfaces": {"oxidised W": {"doubts": ["Some of these results are doubtful; see the notes after them."], "whole_molecule": {"held_by": "1 hydrogen bond between its O and the face's H", "shortest_distances_Å": {"its O to the face's H": 2.15}, "bader_charge_of_the_bound_molecule_e": 0.05, "binding_energy_eV": {"r²SCAN+rVV10": -0.72, "rev-vdW-DF2": -0.59, "optB88-vdW": -0.84, "HSE06-D3(BJ)": -0.64, "ωB97M-V": -0.74, "spread": "0.25 eV (35%)"}, "vibrations": "calculated", "desorption": {"log10_prefactor_per_second_at_250_C": 17.1, "log10_rate_constant_per_second": {"r²SCAN+rVV10": [9.9, 11.3, 12.2], "rev-vdW-DF2": [11.5, 12.6, "at once"], "optB88-vdW": [8.4, 10.1, 11.2], "HSE06-D3(BJ)": [10.9, 12.1, 12.9], "ωB97M-V": [9.7, 11.1, 12.1], "spread": [3.1, 2.5, null]}}}, "fastest_reaction_by_r²SCAN+rVV10_at_250_C": {"equation": "O–H* + Ru(tmm)(CO)₃ → O–Ru(CO)₃(tmm·H)*", "doubts": ["Some of these results are doubtful; see the notes after them."], "sort": "addition of the face's O–H to its tmm ligand and its Ru", "lengths_at_its_top_Å": {"O–H, parting": 1.41, "H–C, forming": 1.31, "Ru–O, forming": 3.24}, "bader_charge_of_the_gas's_atoms_at_its_end_e": 0.78, "reaction_energy_eV": {"r²SCAN+rVV10": -1.37, "rev-vdW-DF2": -1.12, "optB88-vdW": -1.42, "HSE06-D3(BJ)": -1.3, "ωB97M-V": -1.49, "spread": "0.37 eV (27%)"}, "vibrations": "calculated", "log10_prefactor_per_second_at_250_C": 12.6, "notes_on_the_results": {"doubts": ["Its reaction energy is that of a lower form of the product, to which no way was calculated."]}}, "other_reactions": [{"equation": "Ru(tmm)(CO)₃ → Ru(tmm)(CO)₂* + CO", "r²SCAN+rVV10": {"reaction_energy_with_the_by_product_in_the_gas_eV": 0.75}}, {"equation": "Ru(tmm)(CO)₃ → C₇H₅O₃Ru* + H*, by C–H scission", "r²SCAN+rVV10": {"reaction_energy_eV": 0.73}, "notes_on_the_results": {"doubts": ["At 250 °C its product mostly falls back."]}}], "notes_on_the_results": {"doubts": ["D3's coefficients for W switch near these structures, by a step of about 0.13 eV for each such atom, so HSE06-D3(BJ)'s values are less sure."]}}, "SiO₂": {"whole_molecule": {"held_by": "1 hydrogen bond between its O and the face's H", "shortest_distances_Å": {"its O to the face's H": 2.04}, "bader_charge_of_the_bound_molecule_e": 0.04, "binding_energy_eV": {"r²SCAN+rVV10": -0.86, "rev-vdW-DF2": -0.73, "optB88-vdW": -1.06, "HSE06-D3(BJ)": -0.93, "ωB97M-V": -0.89, "spread": "0.33 eV (38%)"}, "vibrations": "calculated", "desorption": {"log10_prefactor_per_second_at_250_C": 17.6, "log10_rate_constant_per_second": {"r²SCAN+rVV10": [8.8, 10.5, 11.6], "rev-vdW-DF2": [10.3, 11.7, 12.7], "optB88-vdW": [6.3, 8.5, 9.9], "HSE06-D3(BJ)": [7.9, 9.8, 11.0], "ωB97M-V": [8.4, 10.2, 11.4], "spread": [4.0, 3.2, 2.8]}}}, "fastest_reaction_by_r²SCAN+rVV10_at_250_C": {"equation": "O–H* + Ru(tmm)(CO)₃ → O–Ru(CO)₃(tmm·H)*", "doubts": ["Some of these results are doubtful; see the notes after them."], "sort": "addition of the face's O–H to its tmm ligand and its Ru", "lengths_at_its_top_Å": {"O–H, parting": 1.51, "H–C, forming": 1.3, "Ru–O, forming": 3.41}, "bader_charge_of_the_gas's_atoms_at_its_end_e": 0.73, "reaction_energy_eV": {"r²SCAN+rVV10": -1.23, "rev-vdW-DF2": -1.05, "optB88-vdW": -1.39, "HSE06-D3(BJ)": -1.19, "ωB97M-V": -1.33, "spread": "0.34 eV (28%)"}, "vibrations": "calculated", "log10_prefactor_per_second_at_250_C": 12.0, "notes_on_the_results": {"doubts": ["By r²SCAN+rVV10 at 250 °C its product mostly falls back, so its rate rests on the assumed further step, and would be higher if that is quicker.", "Its reaction energy is that of a lower form of the product, to which no way was calculated."]}}, "other_reactions": [{"equation": "Ru(tmm)(CO)₃ → Ru(tmm)(CO)₂* + CO", "doubts": ["Some of these results are doubtful; see the notes after them."], "r²SCAN+rVV10": {"reaction_energy_with_the_by_product_in_the_gas_eV": 0.93}, "notes_on_the_results": {"doubts": ["Its saddle is very loose, or another motion's."]}}]}}, "inhibitor_on_the_clean_surfaces": {"oxidised W": {"doubts": ["Some of these results are doubtful; see the notes after them."], "whole_molecule": {"held_by": "2 hydrogen bonds between its O and the face's H", "shortest_distances_Å": {"its O to the face's H": 1.56}, "bader_charge_of_the_bound_molecule_e": 0.1, "binding_energy_eV": {"r²SCAN+rVV10": -1.26, "rev-vdW-DF2": -1.13, "optB88-vdW": -1.41, "HSE06-D3(BJ)": -1.22, "ωB97M-V": -1.26, "spread": "0.28 eV (22%)"}, "vibrations": "calculated", "desorption": {"log10_prefactor_per_second_at_250_C": 19.9, "log10_rate_constant_per_second": {"r²SCAN+rVV10": [6.2, 8.8, 10.6], "rev-vdW-DF2": [7.7, 10.0, 11.6], "optB88-vdW": [4.3, 7.3, 9.3], "HSE06-D3(BJ)": [6.6, 9.2, 10.9], "ωB97M-V": [6.2, 8.8, 10.6], "spread": [3.4, 2.7, 2.3]}}}, "fastest_reaction_by_r²SCAN+rVV10_at_250_C": {"equation": "O–H* + Si(nPr)(OMe)₃ → O–Si(nPr)(OMe)₂* + MeOH", "doubts": ["Its top is the highest structure on the lowest way through all that DFT's search calculated, and may be no true saddle.", "Some of these results are doubtful; see the notes after them."], "sort": "exchange of its OMe with the face's O–H", "lengths_at_its_top_Å": {"O–H, parting": 2.2, "Si–O, parting": 1.78, "H–O, forming": 1.02, "Si–O, forming": 2.29}, "reaction_energy_with_the_by_product_in_the_gas_eV": {"r²SCAN+rVV10": -0.79, "rev-vdW-DF2": -0.71, "optB88-vdW": -0.94, "HSE06-D3(BJ)": -0.82, "ωB97M-V": -0.85, "spread": "0.23 eV (29%)"}, "the_same_with_the_product_settled_to_a_lower_form_which_the_rates_do_not_use_eV": {"r²SCAN+rVV10": -0.96, "rev-vdW-DF2": -0.86, "optB88-vdW": -1.09, "HSE06-D3(BJ)": -0.99, "ωB97M-V": -1.0, "spread": "0.23 eV (24%)"}, "desorption_barrier_of_the_by_product_eV": {"r²SCAN+rVV10": 0.96, "rev-vdW-DF2": 0.85, "optB88-vdW": 0.93, "HSE06-D3(BJ)": 0.76, "ωB97M-V": 0.82, "spread": "0.20 eV (21%)"}, "vibrations": "calculated and estimated", "log10_prefactor_per_second_at_250_C": 11.2, "notes_on_the_results": {"doubts": ["An approximate top stands in for its transition state, so its rate is rough."]}}, "other_reactions": [{"equation": "Si(nPr)(OMe)₃ → Si(nPr)(OMe)₂* + OMe*", "doubts": ["Some of these results are doubtful; see the notes after them."], "r²SCAN+rVV10": {"reaction_energy_eV": -1.35}, "notes_on_the_results": {"doubts": ["At 250 °C its product mostly falls back.", "Its saddle is DFT's version of a proposed path's top, and wasn't joined to the reactants and the product, so a higher one may lie on the way."]}}], "notes_on_the_results": {"doubts": ["D3's coefficients for W switch near these structures, by a step of about 0.13 eV for each such atom, so HSE06-D3(BJ)'s values are less sure."]}}, "SiO₂": {"whole_molecule": {"held_by": "2 hydrogen bonds between its O and the face's H", "shortest_distances_Å": {"its O to the face's H": 1.68}, "bader_charge_of_the_bound_molecule_e": 0.07, "binding_energy_eV": {"r²SCAN+rVV10": -1.42, "rev-vdW-DF2": -1.36, "optB88-vdW": -1.7, "HSE06-D3(BJ)": -1.54, "ωB97M-V": -1.47, "spread": "0.34 eV (24%)"}, "vibrations": "calculated", "desorption": {"log10_prefactor_per_second_at_250_C": 20.5, "log10_rate_constant_per_second": {"r²SCAN+rVV10": [4.8, 7.8, 9.9], "rev-vdW-DF2": [5.6, 8.5, 10.4], "optB88-vdW": [1.5, 5.2, 7.6], "HSE06-D3(BJ)": [3.4, 6.7, 8.9], "ωB97M-V": [4.3, 7.4, 9.5], "spread": [4.1, 3.3, 2.8]}}}, "fastest_reaction_by_r²SCAN+rVV10_at_250_C": {"equation": "O–H* + Si(nPr)(OMe)₃ → O–Si(nPr)(OMe)₂* + MeOH", "sort": "exchange of its OMe with the face's O–H", "lengths_at_its_top_Å": {"O–H, parting": 1.36, "Si–O, parting": 1.78, "H–O, forming": 1.08, "Si–O, forming": 2.09}, "reaction_energy_with_the_by_product_in_the_gas_eV": {"r²SCAN+rVV10": -0.9, "rev-vdW-DF2": -0.85, "optB88-vdW": -1.02, "HSE06-D3(BJ)": -1.0, "ωB97M-V": -0.91, "spread": "0.17 eV (19%)"}, "desorption_barrier_of_the_by_product_eV": {"r²SCAN+rVV10": 0.4, "rev-vdW-DF2": 0.32, "optB88-vdW": 0.43, "HSE06-D3(BJ)": 0.33, "ωB97M-V": 0.39, "spread": "0.11 eV (27%)"}, "vibrations": "calculated", "log10_prefactor_per_second_at_250_C": 12.0}}}, "inhibitor_layers": {"oxidised W": {"form": "a layer of SiC₅H₁₃O₂ from Si(nPr)(OMe)₃, held by Si–O bonds, in place of some of the face's H (Si(nPr)(OMe)₃ + H* → SiC₅H₁₃O₂* + CH₄O)", "doubts": ["Some of these results are doubtful; see the notes after them."], "molecules_in_the_cell": 3, "molecules_per_nm2": 2.0, "height_Å": 4.8, "bonds_to_the_face": {"Si–O": {"for_each_molecule": 1.0, "mean_Å": 1.64}}, "hydrogen_bonds": {"the face's O–H to its O": {"for_each_molecule": 0.3, "mean_Å": 1.74}}, "share_of_the_face_hidden_from_above": 0.86, "widest_opening_from_above_Å": 1.9, "widest_opening_with_one_missing_Å": 4.7, "face's_protons_left_in_the_cell": {"O–H": 3}, "energy_of_adding_the_first_eV": {"r²SCAN+rVV10": -0.96, "rev-vdW-DF2": -0.84, "optB88-vdW": -1.08, "HSE06-D3(BJ)": -0.95, "ωB97M-V": -0.99, "spread": "0.24 eV (25%)"}, "loss_by_heat": {"equation": "C₅H₁₃O₃Si* + H* → C₅H₁₄O₃Si", "doubts": ["Some of these results are doubtful; see the notes after them."], "reaction_energy_with_the_by_product_in_the_gas_eV": {"r²SCAN+rVV10": 2.54, "rev-vdW-DF2": 2.21, "optB88-vdW": 2.65, "HSE06-D3(BJ)": 2.22, "ωB97M-V": 2.7, "spread": "0.49 eV (19%)"}, "vibrations": "calculated", "log10_rate_per_molecule_per_second": {"r²SCAN+rVV10": [-9.8, -5.5, -2.6], "rev-vdW-DF2": [-7.6, -3.7, -1.1], "optB88-vdW": [-10.2, -4.6, -1.5], "HSE06-D3(BJ)": [-8.5, -4.5, -1.7], "ωB97M-V": [-11.6, -6.9, -3.7], "spread": [4.0, 3.2, 2.6]}, "notes_on_the_results": {"doubts": ["D3's coefficients for W switch near these structures, by a step of about 0.13 eV for each such atom, so HSE06-D3(BJ)'s values are less sure.", "The layer is crowded, in that its weakest molecule gains 0.3 eV less than a lone one in r²SCAN+rVV10. Any one molecule's loss can relieve that, so a fast loss may only thin the layer."]}}, "loss_by_H₂": {"equation": "C₅H₁₃O₃Si* + H₂ → C₅H₁₄O₃Si + H*", "doubts": ["Some of these results are doubtful; see the notes after them."], "reaction_energy_with_the_by_product_in_the_gas_eV": {"r²SCAN+rVV10": 2.27, "rev-vdW-DF2": 2.12, "optB88-vdW": 2.54, "HSE06-D3(BJ)": 2.2, "ωB97M-V": 2.19, "spread": "0.42 eV (19%)"}, "vibrations": "calculated", "log10_rate_per_molecule_per_second": {"r²SCAN+rVV10": [-21.4, -16.6, -13.4], "rev-vdW-DF2": [-20.8, -16.1, -13.0], "optB88-vdW": [-21.3, -16.6, -13.4], "HSE06-D3(BJ)": [-21.0, -16.3, -13.2], "ωB97M-V": [-23.4, -18.2, -14.8], "spread": [2.6, 2.1, 1.8]}, "notes_on_the_results": {"doubts": ["D3's coefficients for W switch near these structures, by a step of about 0.13 eV for each such atom, so HSE06-D3(BJ)'s values are less sure.", "The layer is crowded, in that its weakest molecule gains 0.3 eV less than a lone one in r²SCAN+rVV10. Any one molecule's loss can relieve that, so a fast loss may only thin the layer."]}}, "notes_on_the_results": {"doubts": ["D3's coefficients for W switch near these structures, by a step of about 0.13 eV for each such atom, so HSE06-D3(BJ)'s values are less sure."]}}, "SiO₂": {"form": "a layer of SiC₅H₁₃O₂ from Si(nPr)(OMe)₃, held by Si–O bonds, in place of some of the face's H (Si(nPr)(OMe)₃ + H* → SiC₅H₁₃O₂* + CH₄O)", "molecules_in_the_cell": 4, "molecules_per_nm2": 2.8, "height_Å": 4.7, "bonds_to_the_face": {"Si–O": {"for_each_molecule": 1.0, "mean_Å": 1.64}}, "hydrogen_bonds": {"the face's O–H to its O": {"for_each_molecule": 0.2, "mean_Å": 1.66}}, "share_of_the_face_hidden_from_above": 0.97, "widest_opening_from_above_Å": 0.7, "widest_opening_with_one_missing_Å": 4.2, "face's_protons_left_in_the_cell": {"O–H": 2}, "energy_of_adding_the_first_eV": {"r²SCAN+rVV10": -0.97, "rev-vdW-DF2": -0.94, "optB88-vdW": -1.12, "HSE06-D3(BJ)": -1.1, "ωB97M-V": -1.0, "spread": "0.18 eV (19%)"}, "loss_by_heat": {"equation": "C₅H₁₃O₂Si* + H* → C₃H₈ + C₂H₆O₂Si*", "doubts": ["The step C₅H₁₃O₂Si* + H* → C₃H₈ + C₂H₆O₂Si* uses up a cell's 2 remaining acidic H, so by itself it can take at most 2 of its 4 molecules, and only thins the layer.", "Some of these results are doubtful; see the notes after them."], "reaction_energy_with_the_by_product_in_the_gas_eV": {"r²SCAN+rVV10": -0.63, "rev-vdW-DF2": -0.66, "optB88-vdW": -0.49, "HSE06-D3(BJ)": -0.66, "ωB97M-V": -0.55, "spread": "0.17 eV (27%)"}, "vibrations": "calculated", "log10_rate_per_molecule_per_second": {"r²SCAN+rVV10": [-17.2, -11.5, -7.6], "rev-vdW-DF2": [-16.5, -10.9, -7.1], "optB88-vdW": [-17.7, -11.9, -8.0], "HSE06-D3(BJ)": [-17.9, -12.1, -8.1], "ωB97M-V": [-19.4, -13.3, -9.1], "spread": [2.9, 2.4, 2.0]}, "notes_on_the_results": {"doubts": ["A stretch of its way has no located saddle, and a higher one may lie there.", "The step C₅H₁₃O₃Si* + H* → C₅H₁₄O₃Si uses up a cell's 2 remaining acidic H, so by itself it can take at most 2 of its 4 molecules, and only thins the layer.", "The layer is crowded, in that its weakest molecule gains 0.3 eV less than a lone one in r²SCAN+rVV10. Any one molecule's loss can relieve that, so a fast loss may only thin the layer."]}}, "loss_by_H₂": {"equation": "C₅H₁₃O₂Si* + H₂ → C₅H₁₄O₂Si + H*", "doubts": ["Some of these results are doubtful; see the notes after them."], "reaction_energy_with_the_by_product_in_the_gas_eV": {"r²SCAN+rVV10": 2.1, "rev-vdW-DF2": 1.87, "optB88-vdW": 2.33, "HSE06-D3(BJ)": 1.99, "ωB97M-V": 2.19, "spread": "0.46 eV (22%)"}, "vibrations": "calculated", "log10_rate_per_molecule_per_second": {"r²SCAN+rVV10": [-28.0, -22.1, -18.1], "rev-vdW-DF2": [-27.4, -21.6, -17.6], "optB88-vdW": [-28.2, -22.2, -18.2], "HSE06-D3(BJ)": [-28.0, -22.1, -18.0], "ωB97M-V": [-29.0, -22.9, -18.7], "spread": [1.6, 1.3, 1.1]}, "notes_on_the_results": {"doubts": ["This is of H₂'s binding. No bound state of the whole molecule was found.", "The layer is crowded, in that its weakest molecule gains 0.3 eV less than a lone one in r²SCAN+rVV10. Any one molecule's loss can relieve that, so a fast loss may only thin the layer."]}}, "notes_on_the_results": {"doubts": ["By r²SCAN+rVV10 this form wouldn't be taken up in 100 s at 100 Pa and then stay for a second, between 100 and 300 °C, so the layer may not form."]}}}, "precursor_on_a_full_layer": {"oxidised W": {"doubts": ["Some of these results are doubtful; see the notes after them."], "not_searched": ["The clean face's reaction Ru(tmm)(CO)₃ → C₇H₅O₃Ru* + H*, by C–H scission wasn't searched here."], "whole_molecule": {"held_by": "no bond or hydrogen bond, going by distances", "shortest_distances_Å": {"its H to an inhibitor's O": 2.48}, "height_of_its_Ru_above_the_undisturbed_layer's_highest_heavy_atom_Å": 1.1, "bader_charge_of_the_bound_molecule_e": 0.0, "binding_energy_eV": {"r²SCAN+rVV10": -0.55, "rev-vdW-DF2": -0.49, "optB88-vdW": -0.73, "HSE06-D3(BJ)": -0.58, "spread": "0.24 eV (44%)"}, "vibrations": "estimated", "desorption": {"log10_rate_constant_per_second": {"r²SCAN+rVV10": [12.3, "at once", "at once"], "rev-vdW-DF2": ["at once", "at once", "at once"], "optB88-vdW": [10.2, 11.6, 12.5], "HSE06-D3(BJ)": [11.9, "at once", "at once"]}}}, "other_reactions": [{"equation": "Ru(tmm)(CO)₃ → Ru(tmm)(CO)₂* + CO", "doubts": ["Its by-product was started where a simple model of dispersion holds it well, so it may bind more strongly elsewhere on the surface.", "Some of these results are doubtful; see the notes after them."], "r²SCAN+rVV10": {"reaction_energy_with_the_by_product_in_the_gas_eV": 1.29}, "notes_on_the_results": {"doubts": ["Its saddle wasn't followed down to the reactants and the products."]}}, {"equation": "[C₅H₁₃O₂Si]* + Ru(tmm)(CO)₃ → [C₅H₁₃O₂Si]Ru(tmm)(CO)₂* + CO, where the inhibitor's group is in square brackets", "doubts": ["Some of these results are doubtful; see the notes after them."], "r²SCAN+rVV10": {"reaction_energy_with_the_by_product_in_the_gas_eV": 1.11}, "notes_on_the_results": {"doubts": ["Its saddle wasn't followed down to the reactants and the products."]}}], "notes_on_the_results": {"doubts": ["D3's coefficients for W switch near these structures, by a step of about 0.13 eV for each such atom, so HSE06-D3(BJ)'s values are less sure."]}}, "SiO₂": {"note": "These take the layer as given, though r²SCAN+rVV10 doesn't show it to stay at 150 or 250 or 350 °C.", "whole_molecule": {"held_by": "no bond or hydrogen bond, going by distances", "shortest_distances_Å": {"its H to an inhibitor's O": 2.31}, "height_of_its_Ru_above_the_undisturbed_layer's_highest_heavy_atom_Å": 2.4, "bader_charge_of_the_bound_molecule_e": -0.01, "binding_energy_eV": {"r²SCAN+rVV10": -0.45, "rev-vdW-DF2": -0.4, "optB88-vdW": -0.62, "HSE06-D3(BJ)": -0.46, "ωB97M-V": -0.5, "spread": "0.22 eV (49%)"}, "vibrations": "estimated", "desorption": {"log10_rate_constant_per_second": {"r²SCAN+rVV10": ["at once", "at once", "at once"], "rev-vdW-DF2": ["at once", "at once", "at once"], "optB88-vdW": [11.5, 12.7, "at once"], "HSE06-D3(BJ)": ["at once", "at once", "at once"], "ωB97M-V": [12.9, "at once", "at once"]}}}, "fastest_reaction_by_r²SCAN+rVV10_at_250_C": {"equation": "[C₅H₁₃O₂Si]* + Ru(tmm)(CO)₃ → [C₅H₁₃O₂Si]Ru(tmm)(CO)₂* + CO, where the inhibitor's group is in square brackets", "doubts": ["Some of these results are doubtful; see the notes after them."], "sort": "an attack at a lone pair of the inhibitor's O", "lengths_at_its_top_Å": {"Ru–C, parting": 2.89, "Ru–O, forming": 2.84}, "reaction_energy_with_the_by_product_in_the_gas_eV": {"r²SCAN+rVV10": 1.23, "rev-vdW-DF2": 1.31, "optB88-vdW": 1.04, "HSE06-D3(BJ)": 1.27, "ωB97M-V": 0.89, "spread": "0.42 eV (34%)"}, "desorption_barrier_of_the_by_product_eV": {"r²SCAN+rVV10": 0.12, "rev-vdW-DF2": 0.07, "optB88-vdW": 0.14, "HSE06-D3(BJ)": 0.09, "ωB97M-V": 0.12, "spread": "0.07 eV (58%)"}, "vibrations": "estimated", "log10_prefactor_per_second_at_250_C": 13.0, "notes_on_the_results": {"doubts": ["Its saddle wasn't followed down to the reactants and the products."]}}}}, "precursor_on_a_layer_with_one_molecule_missing": {"oxidised W": {"doubts": ["Some of these results are doubtful; see the notes after them."], "not_searched": ["The clean face's reaction Ru(tmm)(CO)₃ → C₇H₅O₃Ru* + H*, by C–H scission wasn't searched here."], "whole_molecule": {"held_by": "no bond or hydrogen bond, going by distances", "shortest_distances_Å": {"its H to an inhibitor's H": 2.14}, "height_of_its_Ru_above_the_undisturbed_layer's_highest_heavy_atom_Å": -0.4, "bader_charge_of_the_bound_molecule_e": 0.01, "binding_energy_eV": {"r²SCAN+rVV10": -0.82, "rev-vdW-DF2": -0.75, "optB88-vdW": -1.06, "HSE06-D3(BJ)": -0.88, "spread": "0.31 eV (38%)"}, "vibrations": "estimated", "desorption": {"log10_prefactor_per_second_at_250_C": 17.6, "log10_rate_constant_per_second": {"r²SCAN+rVV10": [9.1, 10.7, 11.8], "rev-vdW-DF2": [10.0, 11.4, 12.4], "optB88-vdW": [6.3, 8.4, 9.9], "HSE06-D3(BJ)": [8.4, 10.2, 11.4], "spread": [3.7, 3.0, 2.5]}}}, "fastest_reaction_by_r²SCAN+rVV10_at_250_C": {"equation": "O–H* + Ru(tmm)(CO)₃ → O–Ru(CO)₃(tmm·H)*", "doubts": ["Some of these results are doubtful; see the notes after them."], "sort": "addition of the face's O–H to its tmm ligand and its Ru", "lengths_at_its_top_Å": {"O–H, parting": 1.33, "H–C, forming": 1.4, "Ru–O, forming": 3.35}, "reaction_energy_eV": {"r²SCAN+rVV10": -0.63, "rev-vdW-DF2": -0.35, "optB88-vdW": -0.77, "HSE06-D3(BJ)": -0.8, "spread": "0.45 eV (71%)"}, "vibrations": "calculated and estimated", "log10_prefactor_per_second_at_250_C": 12.7, "notes_on_the_results": {"doubts": ["By r²SCAN+rVV10 at 250 °C its product mostly falls back, so its rate rests on the assumed further step, and would be higher if that is quicker.", "Its saddle wasn't followed down to the reactants and the products."]}}, "other_reactions": [{"equation": "[C₅H₁₃O₂Si]* + Ru(tmm)(CO)₃ → [C₅H₁₃O₂Si]Ru(tmm)(CO)₂* + CO, where the inhibitor's group is in square brackets", "doubts": ["Some of these results are doubtful; see the notes after them."], "r²SCAN+rVV10": {"reaction_energy_with_the_by_product_in_the_gas_eV": 1.03}, "notes_on_the_results": {"doubts": ["Its saddle wasn't followed down to the reactants and the products."]}}], "notes_on_the_results": {"doubts": ["D3's coefficients for W switch near these structures, by a step of about 0.13 eV for each such atom, so HSE06-D3(BJ)'s values are less sure."]}}, "SiO₂": {"note": "These take the layer as given, though r²SCAN+rVV10 doesn't show it to stay at 150 or 250 or 350 °C.", "whole_molecule": {"held_by": "no bond or hydrogen bond, going by distances", "shortest_distances_Å": {"its H to the face's O": 2.3}, "height_of_its_Ru_above_the_undisturbed_layer's_highest_heavy_atom_Å": -0.2, "bader_charge_of_the_bound_molecule_e": -0.01, "binding_energy_eV": {"r²SCAN+rVV10": -0.84, "rev-vdW-DF2": -0.77, "optB88-vdW": -1.09, "HSE06-D3(BJ)": -0.84, "ωB97M-V": -0.88, "spread": "0.32 eV (38%)"}, "vibrations": "estimated", "desorption": {"log10_prefactor_per_second_at_250_C": 17.6, "log10_rate_constant_per_second": {"r²SCAN+rVV10": [8.9, 10.6, 11.7], "rev-vdW-DF2": [9.7, 11.2, 12.2], "optB88-vdW": [6.0, 8.2, 9.7], "HSE06-D3(BJ)": [8.8, 10.5, 11.6], "ωB97M-V": [8.4, 10.2, 11.4], "spread": [3.7, 3.0, 2.5]}}}, "other_reactions": [{"equation": "O–H* + Ru(tmm)(CO)₃ → O–Ru(CO)₃(tmm·H)*", "doubts": ["Some of these results are doubtful; see the notes after them."], "r²SCAN+rVV10": {"reaction_energy_eV": -0.36}, "notes_on_the_results": {"doubts": ["At 250 °C its product mostly falls back.", "Its saddle wasn't followed down to the reactants and the products."]}}, {"equation": "[C₅H₁₃O₂Si]* + Ru(tmm)(CO)₃ → [C₅H₁₃O₂Si]Ru(tmm)(CO)₂* + CO, where the inhibitor's group is in square brackets", "doubts": ["Some of these results are doubtful; see the notes after them."], "r²SCAN+rVV10": {"reaction_energy_with_the_by_product_in_the_gas_eV": 1.01}, "notes_on_the_results": {"doubts": ["Its saddle wasn't followed down to the reactants and the products."]}}]}}, "comparison": {"about": "These are calculated steps on ideal slabs, and no forecast of whether or where a film grows, even where the methods agree. A rule that we built on such steps called 22 of 50 published cases of selective deposition rightly (44%), where always saying “no selectivity” gets 25. What follows comes from the same states as the rates above. The precursor's uptake is how often an empty site gains it for at least a second. Where the bound molecule stays that long, every collision is assumed to count, less any that a calculated saddle before that state turns back. Otherwise it's the collisions times the chance of its likeliest reaction that leaves its central atom there. It has a range where a product can fall back or carry that atom off, or where the whole molecule, if it ignored its neighbours, would fill most sites but leaves within a second, as the further step that uses that state up takes a second or no time. Where r²SCAN+rVV10 has a by-product leave within that second, its calculated exit is the further step, and gives no range. By our own criterion the inhibitor stays where a lone molecule takes the layer's form within 100 s at 100 Pa, and then can't return to the gas within a second. A form that loses an H to a metal, or an acidic one to a bare metallic nitride's N or a metal's adsorbed O (whose hop to the metal is assumed), stays instead unless it's over 0.2 eV uphill in free energy, with that H adsorbed or gone as H₂ at 0.1 Pa, and always where we lack the H's energy. The layer is then taken to be complete, unless heat removes one of its molecules, or takes one over the top of a scission on a metal (other than a β hydrogen's), within a second, which may only thin it, and the precursor then has no rate. Nor has it where a form that wouldn't last crosses such a top, or loses one of two fragments other than H, sooner than it returns to the gas. Otherwise, where no form stays the surface is taken to be clean, though a few molecules may still break there, and where only another form does, whose layer wasn't calculated, the precursor has no rate. A layer is full by our own cut-off on what a further molecule gains, and a missing molecule's site is as it was before the inhibitor came. Further bonds, cross-links and reactions of a molecule's leftover ligands are left out, and only a few sorts of loss were searched. A form that has given off a by-product is assumed not to return, though on a hydroxylated oxide it might, by taking a neighbouring OH's proton.", "the_inhibitor's_fate": {"oxidised W": {"r²SCAN+rVV10": ["stays", "stays", "stays"], "rev-vdW-DF2": ["stays", "stays", "stays"], "optB88-vdW": ["stays", "stays", "stays"], "HSE06-D3(BJ)": ["stays", "stays", "stays"], "ωB97M-V": ["stays", "stays", "stays"]}, "SiO₂": {"r²SCAN+rVV10": ["reacts too slowly to stay", "reacts too slowly to stay", "reacts too slowly to stay"], "rev-vdW-DF2": ["reacts too slowly to stay", "reacts too slowly to stay", "reacts too slowly to stay"], "optB88-vdW": ["reacts too slowly to stay", "stays", "stays"], "HSE06-D3(BJ)": ["reacts too slowly to stay", "reacts too slowly to stay", "reacts too slowly to stay"], "ωB97M-V": ["reacts too slowly to stay", "reacts too slowly to stay", "reacts too slowly to stay"]}}, "log10_of_the_precursor's_uptake_on_oxidised W_over_that_on_SiO₂": {"without the inhibitor": {"r²SCAN+rVV10": [0.4, 1.2, "-0.9 to 3.2"], "rev-vdW-DF2": [-0.3, "-0.7 to 1.1", "-2.4 to 3.6"], "optB88-vdW": [-1.6, "-1.3 to 0.4", "-2.7 to 2.7"], "HSE06-D3(BJ)": [0.3, "0.0 to 1.5", "-1.9 to 3.9"], "ωB97M-V": [0.4, 0.9, "-0.3 to 1.8"], "spread": [2.0, 2.5, 2.4]}}, "at_250_C": {"the inhibitor": "By r²SCAN+rVV10, on oxidised W the inhibitor stays, and on SiO₂ it reacts too slowly to stay. On oxidised W the inhibitor's own barrier is rough, as its top is no saddle. On oxidised W each of its molecules keeps a reactive group on its Si, whose further reactions are left out. On SiO₂ the inhibitor would react in about 10^3.2 s, so a longer dose or a slightly lower barrier would leave some of it. By optB88-vdW, on SiO₂ it stays.", "without the inhibitor": "By r²SCAN+rVV10, on oxidised W the precursor is taken up by reacting (O–H* + Ru(tmm)(CO)₃ → O–Ru(CO)₃(tmm·H)*), at about 10^-3 s⁻¹. On SiO₂ the precursor is taken up by reacting (O–H* + Ru(tmm)(CO)₃ → O–Ru(CO)₃(tmm·H)*), at about 10^-4 s⁻¹. Its calculated uptake is at least tenfold faster on oxidised W by r²SCAN+rVV10, but left undecided between the two by rev-vdW-DF2, optB88-vdW and HSE06-D3(BJ), but within tenfold on the two by ωB97M-V."}}, "run_times": {"about": "Measured hours of all the calculations that this pair draws on, most of which other records share. A card is a GPU.", "programs": ["dft", "dft", "PET-MAD-S 1.6.0", "dft-python", "simple-dftd3 1.7"], "r²SCAN+rVV10": {"core_hours": 1539.64}, "rev-vdW-DF2": {"core_hours": 55.57}, "optB88-vdW": {"core_hours": 56.58}, "HSE06-D3(BJ)": {"core_hours": 221.16, "card_hours": 0.34}, "ωB97M-V": {"core_hours": 556.34, "card_hours": 0.72}, "searches, and other runs": {"core_hours": 1175.27, "card_hours": 0.42}}}